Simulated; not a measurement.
{"formula": "RbAgLa2Br8", "space_group": "P2/m", "property": "relaxed structure and formation energy", "method": {"name": "r²SCAN+rVV10", "program": "dft"}, "notes": ["A learned potential took the relaxation's first steps, and DFT finished it. No distortion of lower symmetry was looked for, except any that an order of spins or orbitals brings, so the crystal may be unstable against one.", "The hull is built from a list of measured and predicted phases of these elements, in the same method. Most of those were relaxed by a learned potential and then loosely by DFT, which in a few left the potential's cell as it was.", "In our tests the cohesive energies of 22 transition metals missed by 0.4 eV per atom on average, and a compound carries its elements' errors in proportion.", "A label such as Br1 counts that element's sites, in the structure's order.", "The formation energy is relative to bcc Rb, fcc Ag, double hcp La and solid Br₂.", "Our list of phases has no other structure of this formula, so none was compared.", "r²SCAN+rVV10 puts Cu's and Ag's filled d levels too high, so such a compound's gap is typically 1 to 2 eV too narrow, and can close."], "values": {"formation_energy_eV_per_atom": -1.835, "energy_above_hull_meV_per_atom": 119, "cohesive_energy_eV_per_atom": 3.86, "band_gap_eV": 2.93, "gap_is_direct": false, "least_direct_gap_eV": 2.95, "density_g_per_cm3": 4.23, "volume_Å3_per_atom": 36.32, "magnetic_order": "none", "dimensions_of_bonding": 3, "is_polar": false, "nearest_neighbours_Å": {"Ag–Br": 2.8, "La–Br": 2.88, "Rb–Br": 3.28}, "neighbours": {"Rb": "6 Br (4 at 3.28 and 2 at 3.34 Å) [RbBr₆ octahedron, angles 75 to 105°]", "Ag": "6 Br (4 at 2.80 and 2 at 3.13 Å) [AgBr₆ octahedron, uneven bonds, angles 84 to 96°]", "La": "6 Br (2 at 2.88, 2 at 2.98 and 2 at 3.01 Å) [LaBr₆ octahedron, angles 76 to 99°]", "Br1": "2 La at 3.01 Å (104° apart) and 1 Rb at 3.34 Å", "Br2": "2 La at 2.98 Å and 1 Ag at 3.13 Å", "Br3": "1 Ag at 2.80 Å, 1 La at 2.88 Å and 1 Rb at 3.28 Å"}, "lowest_mixture_of_other_formulas": [{"formula": "LaBr3", "space_group": "P6_3/m", "share_of_atoms": 0.5, "formation_energy_eV_per_atom": -2.301, "structure_is_from": "the Materials Project"}, {"formula": "Rb2LaBr5", "space_group": "Pnma", "share_of_atoms": 0.333, "formation_energy_eV_per_atom": -2.195, "structure_is_from": "the Materials Project"}, {"formula": "AgBr", "space_group": "Fm-3m", "share_of_atoms": 0.167, "formation_energy_eV_per_atom": -0.436, "structure_is_from": "the Materials Project"}], "energy_above_that_mixture_meV_per_atom": 119}, "structure": {"cell": {"a": 6.906, "b": 9.128, "c": 6.931, "beta": 93.95}, "sites": [["Rb", "1a", 0, 0, 0], ["Ag", "1b", 0, 0.5, 0], ["La", "2l", 0.5, 0.2594, 0.5], ["Br", "2m", 0.2648, 0, 0.6148], ["Br", "2n", 0.2565, 0.5, 0.6444], ["Br", "4o", 0.2602, 0.2851, 0.1444]], "relaxed_in": "r²SCAN+rVV10", "before_relaxation": {"source": "a calculated one from the Alexandria database", "space_group": "P2/m", "cell": {"a": 7.17, "b": 9.207, "c": 7.333, "beta": 96.19}, "sites": [["Rb", "1a", 0, 0, 0], ["Ag", "1b", 0, 0.5, 0], ["La", "2l", 0.5, 0.2588, 0.5], ["Br", "2m", 0.2895, 0, 0.632], ["Br", "2n", 0.2811, 0.5, 0.6457], ["Br", "4o", 0.2458, 0.2858, 0.1658]]}}, "notes_on_the_results": {"notes": ["Through its 6 Br, Ag shares corners with 8 La. Through its 6 Br, La shares edges with 2 La, and corners with 4 Ag. That count leaves out Rb.", "No moments survive from a start with parallel spins.", "The band gap is indirect, from Γ to the zone-boundary point k = (0.5, 0.5, −0.5). The least direct gap lies at Γ. Here k is in the reciprocal axes of the conventional cell."], "on_the_method": {"known_error": "On compounds with a large volume per atom in our tests, it missed measured formation enthalpies by 0.06 eV per atom and volumes by 1.7% on average. Its competing phases and elements may have used any of our builds. Put on one zero, their energies agreed within 0.13 meV per atom in nine of ten, but about one magnetic run in fifty ended in another state."}}, "run_times": {"relaxation_and_ground_state": ["The learned potential PET-MAD, first guess at the structure, which DFT may not use (12 atoms): 15 s on 4 vCPUs (AMD EPYC).", "r²SCAN+rVV10 single point (12 atoms, 24 k-points, spin-polarised): 26 s on 4 vCPUs (Intel Xeon).", "r²SCAN+rVV10 relaxation, 2 runs (12 atoms): 10 s (24 k-points, 7 steps) and 13 s (96 k-points, 2 steps) on 16 vCPUs (Intel Xeon).", "r²SCAN+rVV10 single point with band energies, 2 runs (12 atoms, 24 k-points): 9 s (bands at 20 k-points) and 11 s (bands at 81 k-points) on 16 vCPUs (Intel Xeon).", "r²SCAN+rVV10 single point with band energies (12 atoms, 24 k-points, bands at 10 k-points): 12 s on 4 vCPUs (Intel Xeon).", "Together these used 15 vCPU-minutes."]}}